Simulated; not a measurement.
{"formula": "CePr3N4", "space_group": "Cmmm", "property": "magnetic ground state among collinear orders", "method": {"name": "r²SCAN", "program": "our DFT code", "known_error": "On compounds of Ce, Yb and the actinides in our tests, it told rightly whether a magnet has a net moment or is an antiferromagnet in 29 of 41, and gave moments to 30 of 43 that have no magnetic order. Its competing phases and elements may have used any of our builds. Put on one zero, their energies agreed within 0.13 meV per atom in nine of ten, but about one magnetic run in fifty ended in another state."}, "notes": ["The moments are spins alone, and a site's is that within a sphere whose radius is about 0.4 of its atom's shortest bond.", "The polarisation is averaged over about 0.1 eV.", "Pr is calculated as trivalent, with its 4f electrons held in the core, so their moment and levels are left out. Its PAW file is pslibrary's, regenerated with an added f projector that was set by agreement with VASP.", "r²SCAN leaves the 4f electron of trivalent Ce at the Fermi level, which can make an insulator a metal. A partly filled 4f shell has several states in r²SCAN, and a calculation can end in one that is up to 0.1 eV per atom above the lowest.", "The moment on Ce is the spin alone, without the orbital moment, which opposes the spin and is usually larger."], "caution": "Some of these results are doubtful; see the notes after them.", "structure": {"cell": {"a": 7.317, "b": 10.321, "c": 3.658}, "sites": [["Ce", "2a", 0, 0, 0], ["Pr", "2b", 0.5, 0, 0], ["Pr", "4f", 0.25, 0.25, 0.5], ["N", "4h", 0.2397, 0, 0.5], ["N", "4i", 0, 0.2428, 0]], "relaxed_in": "r²SCAN", "starting_structure": "a calculated one from the Alexandria database"}, "values": {"magnetic_order_without_the_4f_moments_of_Pr": "ferromagnetic", "kind_of_order_is_decided_in_this_method": false, "net_moment_without_the_4f_moments_of_Pr_μB_per_formula_unit": 0.49, "magnetisation_without_the_4f_moments_of_Pr_T": 0.041, "site_moments_without_the_4f_moments_of_Pr_μB": {"Ce": 0.42}, "spin_polarisation_at_fermi_level_percent_without_the_4f_moments_of_Pr": 72, "list_of_orders": [{"order": "spins opposed in none of the Ce–Ce pairs at 3.66 Å and all at 6.33 Å", "energy_meV_per_magnetic_atom": -2.7}, {"order": "spins opposed in half of the Ce–Ce pairs at 3.66 Å and none at 6.33 Å", "energy_meV_per_magnetic_atom": -0.4}, {"order": "parallel spins", "energy_meV_per_magnetic_atom": 0}, {"order": "spins opposed in half of the Ce–Ce pairs at 3.66 Å and half at 6.33 Å", "energy_meV_per_magnetic_atom": 0.3}, {"order": "spins opposed in all of the Ce–Ce pairs at 3.66 Å and none at 6.33 Å", "energy_meV_per_magnetic_atom": 3.3}]}, "ground_state": {"method": "r²SCAN", "program": "our DFT code", "energy_above_hull_meV_per_atom": 9}, "notes_on_the_results": {"notes": ["By their coarse meshes of k-points, the list's energies can be several meV off.", "The magnetic order is undecided, since the lowest states are too close to rank with confidence. One of them has opposed spins and no net moment, and the values are for another. DFT often gives a metal weak moments, outside its 4f shells, that the real one lacks, so this one's may not be real. In the real crystal, ordered 4f spins can induce such weak moments, and set their order.", "This is the lowest state found from nine collinear starts. The list's distances and energies, per Ce, are from rougher runs with fewer k-points, on the structure relaxed from parallel spins. With the full k-points, and relaxed only where that promised a gain, the best other state lies 1.3 meV per Ce higher. The list leaves out further states, from +1.6 up."]}}